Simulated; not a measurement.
{"formula": "CaMgSi", "space_group": "Pnma", "property": "point defect", "of": {"defect": "interstitial H"}, "method": {"name": "HSE06 supercell at one k-point, with the atoms held where r²SCAN left them after a search in PBEsol, and corrected for its size", "program": "VASP 6.6.1, with our DFT code for the band gap and the permittivities, our DFT code for the step to the valence-band top, and pydefect 0.10.1 for the correction", "known_error": "Hydrogen's levels were 0.09 eV from measured ones on average in eight semiconductors. Any check of this hybrid's levels against measurement, here or in the notes, used r²SCAN's step from the supercell's highest filled level to the valence-band top. None was repeated with the hybrid's own step, which is used here. That step is calculated in our DFT code, and is taken to be the same in VASP."}, "notes": ["Only its likeliest places were calculated, so a lower one may have been missed. Only the nearest neighbours are listed, so longer bonds may be left out."], "caution": "Some of these results are doubtful; see the notes after them.", "values": {"host_band_gap_eV": 0.29, "stable_charges": [1, -1], "further_charges_may_be_stable": true, "transition_levels": [{"charges": "+1/-1", "above_valence_band_eV": 0.03, "below_conduction_band_eV": 0.27}]}, "structure": {"cell": {"a": 7.473, "b": 4.426, "c": 8.272}, "sites": [["Ca", "4c", 0.0189, 0.25, 0.1811], ["Mg", "4c", 0.1435, 0.25, 0.5639], ["Si", "4c", 0.271, 0.25, 0.8861]], "relaxed_in": "r²SCAN", "starting_structure": "a measured one from the Crystallography Open Database"}, "ground_state": {"method": "r²SCAN", "program": "our DFT code", "energy_above_hull_meV_per_atom": 0, "magnetic_order": "none"}, "notes_on_the_results": {"notes": ["Charges from +1 to −1 were calculated, in a supercell of 48 atoms whose images lie 11.1 Å apart. There, at one mean-value k-point, away from Γ, VASP relaxed eleven defect structures with PBEsol, and then, with r²SCAN, the best at each charge that the defect held. A relaxation stops, often at its first step in the second functional, once it is predicted to gain under 4 meV more in the first or 8 meV in the second, and that gain is counted. One that runs out of steps may have up to 50 meV left. The size correction (after Kumagai and Oba) uses a static permittivity of 24 to 28 by axis, from our DFT code's perturbation theory with r²SCAN. That functional gives this crystal a direct gap of only 0.18 eV, so the permittivity is a rough one, from a coarse k-mesh that avoids the points of high symmetry.", "VASP then ran HSE06 on three of the defect's structures and on the perfect cell, with the atoms held. Those are the states that were stable in r²SCAN or might become so, and the hybrid hasn't tested any other charge. The valence-band top is the perfect cell's highest level, moved by HSE06's own step from its k-point to the true top, and the gap of 0.3 eV is HSE06's by our DFT code. The step from the perfect cell's highest filled level to the valence-band top is 0.39 eV, by two HSE06 runs in our DFT code on r²SCAN's structures: the perfect supercell at its one k-point, and the crystal's own cell on a k-mesh. Having only one k-point shifts that level, usually downwards through the exact exchange, and counting the step from it cancels that error.", "As the Fermi level rises through the gap, the defect's charge goes from +1 to −1. (+1/−1) lies 0.03 eV above the valence-band top and 0.27 eV below the conduction-band bottom. It takes more than one electron at once, but there the charge 0 lies 0.02 eV higher by a hydrogen-like estimate, so near that a negative U isn't shown.", "Counting from the valence-band top, the study from r²SCAN's energies, in the same gap, has (+1/−1) at 0.01 eV.", "At a charge of +1, it has 1 Si at 1.59 Å. At a charge of −1, it has 1 Mg at 1.86 Å and 3 Ca at 2.15 to 2.28 Å.", "The level (+1/−1) lies so near the valence-band top that the charge +1 may not be stable.", "The remaining notes are on the crystal's structure and ground state.", "Learned potentials relaxed some other structures of this formula and put them higher, and DFT didn't calculate them, so one may still be lower.", "In r²SCAN, a gap as narrow as this crystal's is often half the real one, or less."]}, "run_times": {"this_property": ["Our DFT code, r²SCAN single point (12 atoms, 45 k-points): 5 s on 4 vCPUs (AMD EPYC).", "Our DFT code, HSE06 single point with band energies, 3 runs (12 atoms, 54 k-points): from 68 s (bands at 2 k-points) to 87 s (bands at 4 k-points) on 16 vCPUs (AMD EPYC), summing to 3.8 min.", "Our DFT code, r²SCAN single point with band energies (12 atoms, 72 k-points, bands at 4 k-points): 8 s on 4 vCPUs (AMD EPYC).", "Our DFT code, r²SCAN DFPT permittivity and Born charges with their ground state (12 atoms, 45 k-points): 84 s on 16 vCPUs (AMD EPYC).", "Our DFT code, r²SCAN DFPT Γ-point phonons with their ground state (12 atoms, 45 k-points): 5.2 min on 16 vCPUs (AMD EPYC).", "pydefect, finite-size charge corrections, 13 runs: 2 to 3 s each on 4 vCPUs, summing to 28 s.", "Our DFT code, HSE06 single point of the perfect supercell for the step to the valence-band top (48 atoms, 1 k-point): 16 s on 16 vCPUs (Intel Xeon).", "Our DFT code, HSE06 single point with band edges for the step to the valence-band top (12 atoms, 72 k-points): 18 s on 16 vCPUs (Intel Xeon).", "Its runs, timed or not, include those on the perfect crystal, and the semilocal search for the defect's structures."]}}